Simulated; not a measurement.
{"reaction": "Rh(C5Me5)(cod) → Rh(C5Me5) + cod", "what": "Loss of cod from (1,5-cyclooctadiene)(pentamethylcyclopentadienyl)rhodium as a neutral molecule, in the gas", "ligands": {"C5Me5": "pentamethylcyclopentadienyl", "cod": "1,5-cyclooctadiene"}, "about": "Each species is calculated as one uncharged molecule in vacuum, in its lowest form found, whatever its form in a real solid, liquid or vapour. Molecules are chosen to fill series, and some have never been made.", "series": ["Loss of cod from Rh(cod)Z as a neutral molecule, in the gas"], "method": {"program": "The DFT code, in Gaussian basis sets, with all electrons and scalar relativity (X2C).", "structures": "Shapes, conformers and spins were searched with the learned potential OrbMol-v2. The lowest few of each spin were then relaxed in PBE0-D3(BJ), which also gave the harmonic vibrations. That used x2c-TZVPPall on C and H, and the energies' basis on other atoms.", "energies": "Single points on those structures, each with a search for lower electronic states, in x2c-TZVPPall (quadruple zeta from K on) with added diffuse functions, and with no counterpoise correction. Open shells are unrestricted, and so is a singlet where that lowers it. Each species has the spin that is lowest in ωB97M-V, which is the main method. ωB97M(2) is a double hybrid. Its second-order term can fail badly for a partly filled d shell, above all in the first row.", "thermal_terms": "An ideal gas at 1 bar, of rigid rotors with PBE0-D3(BJ)'s unscaled harmonic vibrations. The entropy of modes under about 100 cm⁻¹ is damped by Grimme's formula. Only one conformer counts, so entropies and free energies of floppy molecules are rough. All the methods share these terms, and the spin–orbit shift.", "charges_and_bond_orders": "Intrinsic charges and spin populations come from the DFT code's own form of intrinsic atomic orbitals, and bond orders are Wiberg–Mayer indices in similar orbitals.", "spin_orbit_coupling": "Its shift is that of self-consistent two-component PBE0, in a triple-zeta basis with spin–orbit core potentials on heavy atoms. A light degenerate radical has its first-order lowering instead, and a free F, Cl or Br atom has its hydride's shift plus that lowering (an atom's from the DFT code's built-in PBE atom)."}, "check_against_measurements": "This reaction counts as unchecked, as the check had too few cases like it. On 25 measured binding enthalpies of neutral ligands (mostly CO on transition metals, and amines and ethers on group 13), ωB97M-V is off by a mean of 13 kJ/mol (12%), and misses the marks that were set beforehand.", "check_of_the_search": "Of 139 random reactions that were searched again, with 2.5 times the effort and other random starts, 0 of 263 species and 2 of 32 saddles came out over 4 kJ/mol lower. The largest fall in a barrier was 41 kJ/mol (13%). The reaction enthalpies moved by a mean of 0.1 kJ/mol (0.04%). That leaves out 1 whose repeat hadn't ended.", "products_less_reactants": {"enthalpy_at_298_K_kJ_per_mol": {"ωB97M-V": 356.6, "PBE0-D3(BJ)": 373.3, "r²SCAN-D4": 395.2, "ωB97M(2)": 421.4}, "agreement": "The 4 values agree on its sign. They span 65 kJ/mol, or 18% of ωB97M-V's.", "its_parts_kJ_per_mol": {"ωB97M-V electronic energy": 364.4, "spin–orbit shift": -0.9, "PBE0-D3(BJ) zero-point energy": -10.6, "heating to 298 K": 3.7}, "PBE0-D3(BJ)_entropy_at_298_K_J_per_mol_K": 218, "ωB97M-V_Gibbs_energy_at_1_bar_kJ_per_mol": {"298 K": 292, "500 K": 246, "700 K": 202}, "D3(BJ)_dispersion's_part_of_PBE0's_value_kJ_per_mol": 41.1}, "the_broken_bond_in_PBE0-D3(BJ)": {"ligand": "cod", "binds": "by 4 of its 4 possible donor atoms", "distances_Å": {"Rh–C": [2.095, 2.097, 2.105, 2.109]}, "sum_of_those_bonds'_orders": 1.99, "ligand's_intrinsic_charge_e": -0.41, "ligand's_Bader_charge_e": -0.29, "electronic_energy_to_part_the_unrelaxed_fragments_kJ_per_mol": 521, "their_relaxation_afterwards_kJ_per_mol": {"the rest": -5, "the ligand": -134}}, "ceilings_on_the_rate": {"method": "A rough ceiling, as no path was searched: the equilibrium constant, times the rate at which the two products would rejoin if every collision of hard spheres 5 Å across did so, and at most kT/h. A barrier to rejoining, a change of spin or the need to line up makes the real rate lower, perhaps by powers of ten. It's the forward rate alone, in the high-pressure limit, so a small molecule at a reactor's pressure can be far slower, and a surface far faster. The rates aren't checked against measurements, and an error of 10 kJ/mol changes one 8-fold at 300 °C. The methods share their entropies, whose error can be tenfold too, and isn't in the spread.", "200 °C": {"log10_of_the_rate_per_s": {"ωB97M-V": -18.2, "PBE0-D3(BJ)": -20.0, "r²SCAN-D4": -22.5, "ωB97M(2)": -25.4}, "spread_across_methods_in_powers_of_ten": 7.2, "in_ωB97M-V": {"set_by": "the products' parting", "ΔH_kJ_per_mol": 355, "log10_of_the_prefactor_of_exp(−ΔH/RT)_per_s": 21.0}}, "300 °C": {"log10_of_the_rate_per_s": {"ωB97M-V": -11.3, "PBE0-D3(BJ)": -12.9, "r²SCAN-D4": -14.9, "ωB97M(2)": -17.2}, "spread_across_methods_in_powers_of_ten": 5.9, "in_ωB97M-V": {"set_by": "the products' parting", "ΔH_kJ_per_mol": 354, "log10_of_the_prefactor_of_exp(−ΔH/RT)_per_s": 20.9}}, "400 °C": {"log10_of_the_rate_per_s": {"ωB97M-V": -6.5, "PBE0-D3(BJ)": -7.8, "r²SCAN-D4": -9.5, "ωB97M(2)": -11.6}, "spread_across_methods_in_powers_of_ten": 5.0, "in_ωB97M-V": {"set_by": "the products' parting", "ΔH_kJ_per_mol": 353, "log10_of_the_prefactor_of_exp(−ΔH/RT)_per_s": 20.8}}}, "species": [{"species": "Rh(C5Me5)(cod)", "name": "(1,5-cyclooctadiene)(pentamethylcyclopentadienyl)rhodium", "formula": "C18H27Rh", "spin": "singlet", "spins_tried": ["singlet", "triplet"], "starts_relaxed": {"by the learned potential": 54, "by DFT, until clearly higher": 3}, "in_PBE0-D3(BJ)": {"bonds_to_the_centre": [{"ligand": "C5Me5", "count": 1, "binds": "by 5 of its 5 possible donor atoms", "distances_Å": {"Rh–C": [2.198, 2.215, 2.241, 2.264, 2.269]}, "sum_of_those_bonds'_orders": 1.05, "ligand's_intrinsic_charge_e": -0.31}, {"ligand": "cod", "count": 1, "binds": "by 4 of its 4 possible donor atoms", "distances_Å": {"Rh–C": [2.095, 2.097, 2.105, 2.109]}, "sum_of_those_bonds'_orders": 1.99, "ligand's_intrinsic_charge_e": -0.41}], "angles_degrees": {"C5Me5–Rh–cod": [179]}, "centre's_charge_e": {"intrinsic": 0.72, "Bader": 0.48}, "dipole_moment_D": 1.31, "highest_filled_level_eV": -5.0, "orbital_gap_eV": 4.69, "zero_point_energy_kJ_per_mol": 1064.4, "entropy_at_298_K_J_per_mol_K": 607, "strongest_harmonic_infrared_bands_[cm⁻¹,km/mol]": [[3000, 159], [3034, 142], [3040, 94], [3059, 118], [3137, 137]], "atoms_Å": "Rh 0.000 0.000 0.000; C 2.017 -0.626 2.628; C 1.730 -0.864 1.187; C 0.995 -1.932 0.635; C 0.355 -3.053 1.377; C 1.009 -1.782 -0.799; C 0.412 -2.746 -1.765; C 1.820 -0.656 -1.131; C 2.224 -0.227 -2.499; C 2.212 -0.052 0.098; C 3.109 1.128 0.249; H 2.996 -1.029 2.908; H 2.028 0.440 2.863; H 1.270 -1.096 3.266; H 1.016 -3.924 1.423; H -0.570 -3.375 0.896; H 0.112 -2.767 2.400; H -0.536 -3.143 -1.402; H 0.227 -2.277 -2.732; H 1.079 -3.597 -1.934; H 1.458 -0.470 -3.235; H 2.390 0.850 -2.546; H 3.151 -0.717 -2.815; H 2.852 1.718 1.130; H 4.152 0.815 0.359; H 3.052 1.786 -0.618; C -2.221 1.490 -1.491; C -1.153 2.529 -1.156; C -0.264 2.080 -0.023; C -0.732 1.564 1.210; C -2.207 1.454 1.552; C -2.756 0.070 1.212; C -2.018 -0.561 0.057; C -1.745 0.084 -1.174; H -2.480 1.554 -2.550; H -3.147 1.693 -0.948; H -1.605 3.507 -0.941; H -0.515 2.675 -2.032; H 0.709 2.566 -0.007; H -0.070 1.680 2.064; H -2.764 2.233 1.028; H -2.349 1.655 2.616; H -2.626 -0.585 2.077; H -3.837 0.107 1.018; H -2.086 -1.647 0.030; H -1.614 -0.563 -2.037"}}, {"species": "Rh(C5Me5)", "name": "(pentamethylcyclopentadienyl)rhodium", "formula": "C10H15Rh", "spin": "triplet", "⟨S²⟩_in_ωB97M-V": 2.005, "spins_tried": ["singlet", "triplet", "quintet"], "electronic_energies_of_other_low_spins_over_this_one_kJ_per_mol": {"broken-symmetry singlet (a mixture of spins, with ⟨S²⟩ = 1.01 in ωB97M-V)": {"ωB97M-V": 22.1, "PBE0-D3(BJ)": 23.2, "r²SCAN-D4": 20.0, "ωB97M(2)": 19.9}}, "starts_relaxed": {"by the learned potential": 58, "by DFT, until clearly higher": 3}, "in_PBE0-D3(BJ)": {"bonds_to_the_centre": [{"ligand": "C5Me5", "count": 1, "binds": "by 5 of its 5 possible donor atoms", "distances_Å": {"Rh–C": [2.221, 2.221, 2.221, 2.221, 2.222]}, "sum_of_those_bonds'_orders": 1.54, "ligand's_intrinsic_charge_e": -0.42}], "centre's_charge_e": {"intrinsic": 0.42, "Bader": 0.24}, "centre's_intrinsic_spin_population": 1.34, "dipole_moment_D": 0.67, "highest_filled_level_eV": -4.23, "orbital_gap_eV": 2.46, "zero_point_energy_kJ_per_mol": 579.0, "entropy_at_298_K_J_per_mol_K": 476, "strongest_harmonic_infrared_bands_[cm⁻¹,km/mol]": [[317, 46], [1035, 56], [3024, 269], [3095, 46], [3129, 85]], "atoms_Å": "Rh 0.000 0.000 0.000; C -3.143 -0.893 -0.751; C -2.213 -0.136 0.133; C -1.647 -0.612 1.359; C -1.886 -1.950 1.969; C -0.927 0.469 1.964; C -0.288 0.447 3.310; C -1.048 1.613 1.111; C -0.558 2.986 1.418; C -1.843 1.240 -0.021; C -2.321 2.158 -1.092; H -3.077 -0.555 -1.786; H -4.184 -0.767 -0.434; H -2.928 -1.962 -0.738; H -1.051 -2.260 2.599; H -2.029 -2.719 1.208; H -2.784 -1.945 2.598; H 0.092 -0.545 3.558; H 0.547 1.146 3.369; H -1.003 0.727 4.092; H -1.303 3.556 1.984; H -0.342 3.548 0.509; H 0.354 2.962 2.016; H -3.269 2.634 -0.814; H -1.603 2.955 -1.288; H -2.489 1.627 -2.030"}}, {"species": "cod", "name": "1,5-cyclooctadiene", "formula": "C8H12", "smiles": "C1=C\\CC/C=C\\CC/1", "spin": "singlet"}], "run_times": ["search over shapes, conformers and spins, with the learned potential OrbMol-v2, 3 runs (20 to 46 atoms): 30 to 1,005 s each on 4 vCPUs (AMD EPYC).", "PBE0-D3(BJ) relaxations and vibrations, in the DFT code (46 atoms): 597 s on 32 vCPUs (AMD EPYC).", "single points in four functionals, with PBE0's charges and bond orders, in the DFT code (46 atoms): 469 s on 32 vCPUs (AMD EPYC).", "PBE0-D3(BJ) relaxations and vibrations, in the DFT code (26 atoms): 973 s on 16 vCPUs (AMD EPYC).", "single points in four functionals, with PBE0's charges and bond orders, in the DFT code, 2 runs (26 atoms): 343 to 641 s each on 16 vCPUs (AMD EPYC).", "PBE0-D3(BJ) relaxations and vibrations, in the DFT code (20 atoms): 44 s on 8 vCPUs (AMD EPYC).", "single points in four functionals, with PBE0's charges and bond orders, in the DFT code (20 atoms): 51 s on 8 vCPUs (AMD EPYC).", "PBE0 single points without and with spin–orbit coupling, in the DFT code (46 atoms): 80 s on 16 vCPUs (AMD EPYC).", "PBE0 single points without and with spin–orbit coupling, in the DFT code, 2 runs (20 to 26 atoms): 7 to 424 s each on 8 vCPUs (AMD EPYC).", "PBE0-D3(BJ) single points of the two unrelaxed fragments, in the DFT code (26 atoms): 45 s on 16 vCPUs (AMD EPYC)."]}